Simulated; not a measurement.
{"formula": "Li3CeTe3", "space_group": "R-3", "property": "orbital make-up of the electronic states", "method": {"name": "r²SCAN+rVV10, with Löwdin's projections of the states", "program": "our DFT code", "known_error": "In our tests on 61 crystals, our DFT code and VASP agreed within 0.05 eV on a centre and 1 point on a share nine times in ten, but another choice of orbitals often changes a share by 10 to 60% of itself, and typically moves a centre by 0.1 eV, or by 0.3 for an early metal's d and 0.7 for a metal's p."}, "notes": ["Our DFT code projects the states on free atoms' orbitals, made orthogonal by Löwdin's method, and our own script averages over energy, so counts and shares are approximate.", "A shell's centre is the mean energy of the middle 80% of its filled states, over all its element's atoms, and its marks are the means around their 10% and 90% points. Its count includes its share of the bonds, so a formally empty shell has one too.", "Energies are from the valence-band top, and states are counted down to −12 eV, or −17 for Ce 5d, Te 5s and Te 5p. A shell may have gaps between its marks, so its centre is a mean and needn't be a level. Weight in a distant band can pull a mark far out, and the centre too.", "The shares of the highest filled and the lowest empty state are means over any states that are degenerate with them. Those within 0.3 eV can differ, since a flatter band nearby can outweigh that state.", "The rest of the states lies in shells that aren't named, such as most elements' outer s, or in no orbital, as between the atoms. Most metals' empty p shells aren't projected on, so their neighbours' counts and shares take in part of that weight.", "The d shell of Ce is wide enough to take in part of the neighbours' states, so its weight in the filled states can be too high.", "These states are calculated without spin–orbit coupling, which would split Ce 4f and Te 5p.", "The remaining notes are on the crystal's structure and ground state.", "r²SCAN leaves the 4f electron of trivalent Ce at the Fermi level, which can make an insulator a metal. A partly filled 4f shell has several states in r²SCAN, and a calculation can end in one that is up to 0.1 eV per atom above the lowest.", "r²SCAN+rVV10 can choose the wrong magnetic order, or give one to a crystal that really has none."], "caution": "The crystal's structure or ground state is in some doubt; see the notes after the results.", "values": {"filled_shells": {"Ce 5d": {"electrons_per_atom": 1.8, "centre_eV": null, "lower_mark_eV": null, "upper_mark_eV": -1.6}, "Ce 4f": {"electrons_per_atom": 1.2, "centre_eV": -0.15, "lower_mark_eV": -1.5, "upper_mark_eV": 0.0}, "Te 5s": {"electrons_per_atom": 1.7, "centre_eV": -10.57, "lower_mark_eV": -10.8, "upper_mark_eV": -10.4}, "Te 5p": {"electrons_per_atom": 4.9, "centre_eV": -2.14, "lower_mark_eV": -3.2, "upper_mark_eV": -1.2}}, "shares_within_0.3_eV_of_the_valence_band_top_percent": {"Ce 4f": 100}, "shares_within_0.3_eV_of_the_conduction_band_bottom_percent": {"Ce 4f": 93, "Te 5p": 3, "Ce 5d": 2, "the rest": 2}, "shares_of_the_highest_filled_state_percent": {"Ce 4f": 100}, "shares_of_the_lowest_empty_state_percent": {"Ce 4f": 92, "Ce 5d": 4, "Te 5p": 2, "the rest": 2}}, "structure": {"cell": {"a": 7.962, "c": 22.184}, "sites": [["Li", "18f", 0.0055, 0.3181, 0.1227], ["Ce", "6c", 0, 0, 0.334], ["Te", "18f", 0.0028, 0.3509, 0.9164]], "relaxed_in": "r²SCAN+rVV10", "starting_structure": "a calculated one from the Alexandria database"}, "ground_state": {"method": "r²SCAN+rVV10", "program": "our DFT code", "energy_above_hull_meV_per_atom": 26, "magnetic_order": "antiferromagnetic"}, "notes_on_the_results": {"notes": ["Part of Ce 5d lies far down, among the s bands, which pull its lower mark down to −9.0 eV, and can pull its centre too, which comes out at −2.95 eV, so neither is given as a value.", "The remaining notes are on the crystal's structure and ground state.", "Beside the open 4f shell of trivalent Ce, the gap in r²SCAN+rVV10 usually opens at the 4f levels, and one of this size was typically a third of HSE06's in our tests."]}, "run_times": {"this_property": ["Our DFT code, r²SCAN+rVV10 single point with density of states (14 atoms, 4×4×4 k-mesh, 9×9×9 k-mesh for the density of states, spin-polarised): 1.8 min on 16 vCPUs (AMD EPYC)."]}}